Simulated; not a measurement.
{"fragment": "SiH2CH3", "formula": "SiCH5", "covered_by": "CH3O*, 12 in the cell, or 7.9 a nm²", "face": "TaSi₂(10-12)", "about": "Part of a network of reactions for the thermal atomic layer deposition of TaSi2 on itself. The slab was cut from the crystal at rev-vdW-DF2's lattice (a = 4.800, c = 6.586 Å), and is 7.6 Å thick, with its lowest 52% of atoms held and Si outermost. In rev-vdW-DF2 it had the lowest surface energy of 24 endings of 6 low-index faces that aren't polar, each in its smallest cell, at chemical potentials midway between those of the film's equilibria with its two neighbouring solids. In rev-vdW-DF2's tests of this slab with Cl, CO and an adatom, a finer k-mesh than the energies' moved an energy of adsorption by up to 0.009 eV (0.6%), a wider cell (where the site was the same) by 0.01 eV (0.7%), and more held layers by 0.06 eV (3.8%), where the percentages are of those energies' mean size.", "method": "Plane-wave PAW DFT in our DFT code. rev-vdW-DF2 made the structures and vibrations, from starts that learned potentials proposed, and r²SCAN+rVV10, optB88-vdW and RPBE are single points on those structures. optB88-vdW is close kin to rev-vdW-DF2, so their agreement shows little. RPBE has no dispersion, so it binds large fragments too weakly, to the slab and to each other. A star marks what is adsorbed. Energies are electronic, with no zero-point energy unless they say so. PET-MAD ran with D3 dispersion. The slab is Ta27Si60, with its lowest 45 atoms held, in a cell of 1.53 nm² by 25 Å, with a dipole correction. Its k-mesh is 2×2 shifted for structures and 3×3 shifted for energies, which are extrapolated from a Gaussian smearing of 0.2 eV. Each energy had a search for lower electronic states. rev-vdW-DF2's also tested for a magnet, and the other methods have spin only where it found one. In a bond or a structure the slab's atoms are marked (s) and the layer's (l), and z is from the slab's highest atom under the layer alone. Atoms count as bonded within 1.22 times the sum of their covalent radii plus 0.1 Å, and hollows of different stacking aren't told apart. Wavenumbers are with the slab held still, so by the reduced mass the stretch of a bond to one of its atoms is too low, by up to about half where that atom is much the lighter. The layer is held still too, so the stretch of a heavy atom's bond to one of its light atoms can be several times too low. The layer's copies are spectators, and whatever the equation names is added to them. Every structure has that same count, which stay whole on the slab but are arranged anew, and its energy is taken against the layer alone, as its own search arranged it, which needn't be the lowest way. What is added can squeeze the spectators into the rest of a small cell, which can cost more than on a wide face at this coverage. Only a metal atom that is added, bare or in a complex, may bond to spectators, and not if one of its ligands is their like. Any other bond to one counts as another species, and so as another step. Whether such a layer would form, or last at a process's temperature, isn't tested here.", "the_layer_alone_in_rev-vdW-DF2": {"copies_by_their_bonds": {"O to 1 Si and 1 Ta": 7, "O to 1 Si": 5}, "it_rebuilds_the_face": "It moves atoms of the slab by up to about 1.5 Å."}, "known_errors": ["Against 9 binding energies of H, O and small molecules on Ru, Rh and Ir, derived from measurements, the mean absolute error was 0.33 eV (29% of the mean size) in rev-vdW-DF2, 0.49 (43%) in r²SCAN+rVV10, 0.33 (29%) in optB88-vdW and 0.29 (25%) in RPBE. In rev-vdW-DF2, all of them were too strong. RPBE's error is mostly that of NH₃ and two alkanes, which it binds too weakly or not at all. In rev-vdW-DF2, 7 differences between them of over 0.2 eV (0.61 on average) were 25% off, and 100% had the right sign. So rev-vdW-DF2 missed our pass mark (0.2 eV and 25%, with differences under 50% off and 85% right in sign). Trends between faces are barely tested. No measured case had a halogen, a precursor or a large ligand, or was on Mo or a compound.", "That check is of clean faces. Among spectators only two values were checked, water's binding among O on Ru and CO's barrier to burning among O on Rh (with 0.44 of a layer, against the measured 0.5), and the mean absolute error was 0.18 eV (20% of the mean size) in rev-vdW-DF2, 0.33 (37%) in r²SCAN+rVV10, 0.18 (21%) in optB88-vdW and 0.27 (30%) in RPBE. These are too few for a pass.", "A lower arrangement may exist. A fragment that is no step's reactant has seldom had such a start.", "Of 161 random states and tops on covered faces, a search twice as long from another seed found one lower by over 0.1 eV for 29 (18%), by 1.12 eV at most, and only a higher one for 25. It found one for 1 of the 2 that had none.", "In 14 random cases with no spin in the narrower cells, VASP's r²SCAN+rVV10 gave the saddles' heights over their two ends within 0.008 eV of this program's on average (1.0% of their mean size), and 0.04 eV at worst."], "search": "The learned potential PET-MAD relaxed 118 starts, and then 64 changes to the lowest. Some were set aside, as one of the slab's atoms left its site (8 starts); it bonded to a spectator (8 starts); it broke up (3 starts); a spectator rose out of contact with the slab (1 start); two spectators came within bonding distance (1 start). Another learned potential relaxed the lowest again. DFT relaxed 5 of the proposed structures.", "reaction": "CH4(g) + SiH4(g) → SiH2CH3* + 1.5 H2(g)", "its_energy_eV": {"covered": {"r²SCAN+rVV10": 0.04, "optB88-vdW": 0.3, "RPBE": 1.56, "signs": "agree"}, "clean": {"rev-vdW-DF2": -0.83, "r²SCAN+rVV10": -0.9, "optB88-vdW": -0.62, "RPBE": -0.04}}, "rise_from_the_clean_face_eV": {"r²SCAN+rVV10": 0.94, "optB88-vdW": 0.92, "RPBE": 1.6, "signs": "agree"}, "in_rev-vdW-DF2": {"bonded": "Si to 1 Si and 1 Ta; H to 1 Ta", "bonded_on_the_clean_face": "Si to 2 Si and 2 Ta; H to 1 Ta (×2)", "bonds_to_the_slab_Å": {"Si5–Si(s)": [2.32], "Si5–Ta(s)": [2.8], "H6–Ta(s)": [1.94]}, "own_bonds_Å": {"C1–H2": 1.09, "C1–H3": 1.1, "C1–H4": 1.1, "C1–Si5": 1.89, "Si5–H6": 1.63, "Si5–H7": 1.49}, "bader_charge_e": -0.25, "bader_charges_e": {"C1": -0.68, "H2": 0.02, "H3": 0.01, "H4": -0.01, "Si5": 1.68, "H6": -0.62, "H7": -0.65}, "work_function_eV": {"the_layer_alone": 3.07, "with_it": 3.12}, "wavenumbers_cm-1": "109 123 155 210 230 296 467 627 679 727 752 865 1214 1328 1395 1402 1434 2198 2934 2998 3076", "to_the_nearest_spectators_Å": ["H7–H(l) 1.89", "H2–H(l) 2.02", "H7–H(l) 2.26"]}, "doubts": ["Some of these results are doubtful; see the notes after them."], "notes_on_the_results": {"doubts": ["SiH2CH3*, with the layer, moves an atom of the slab by about 1.63 Å, so it doesn't simply lie on the face as that was cut.", "In rev-vdW-DF2 1 of 5 starts of SiH2CH3* didn't stay as they were. The lowest of those became SiCH3* + 2 H*, 0.42 eV below the given state, which may be short-lived."]}, "run_times": ["a search for a fragment's layers with the learned potential PET-MAD (197 atoms): 11,168 s on 16 vCPUs (AMD EPYC).", "anneals by molecular dynamics, and relaxations with a learned potential, and not DFT (147 atoms): 72 s on one shared H100.", "relaxations with a learned potential, and not DFT, 2 runs (147 to 154 atoms): 3 to 4 s each on one shared H100.", "rev-vdW-DF2 relaxation of a slab in our DFT code, 10 runs (147 to 154 atoms): 245 to 1,035 s each on 16 vCPUs (AMD EPYC, Intel Xeon).", "rev-vdW-DF2 single point on a slab in our DFT code, with a search for lower electronic states, 3 runs (147 to 154 atoms): 45 to 538 s each on 16 vCPUs (AMD EPYC).", "a search for a fragment's poses with the learned potential PET-MAD (94 atoms): 200 s on 16 vCPUs (AMD EPYC).", "a search for a fragment's poses among spectators with the learned potential PET-MAD (154 atoms): 1,434 s on 16 vCPUs (Intel Xeon).", "r²SCAN+rVV10 single point on a slab in our DFT code, with a search for lower electronic states, 2 runs (147 to 154 atoms): 195 to 237 s each on 16 vCPUs (AMD EPYC).", "optB88-vdW single point on a slab in our DFT code, with a search for lower electronic states, 2 runs (147 to 154 atoms): 154 to 232 s each on 16 vCPUs (AMD EPYC, Intel Xeon).", "RPBE single point on a slab in our DFT code, with a search for lower electronic states, 2 runs (147 to 154 atoms): 90 to 219 s each on 16 vCPUs (AMD EPYC, Intel Xeon).", "rev-vdW-DF2 force constants of an adsorbate by finite differences in our DFT code, 2 runs (154 atoms): 368 to 499 s each on 16 vCPUs (AMD EPYC)."]}